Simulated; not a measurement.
{"formula": "CaV2O6", "space_group": "C2/m", "property": "cell", "units": {"volume": "Å³ per atom", "a": "Å", "b": "Å", "c": "Å", "β": "degrees"}, "notes": ["A calculated cell leaves out zero-point and thermal expansion, unless its method names them.", "The starting structure is a calculated one from the Materials Project, with 9 atoms in the primitive cell.", "The ground states with a U are in PBE+U (U = 2.4 eV on V).", "A method without structure_from relaxed the crystal itself. Its time sums all of its runs on this crystal, with any search of magnetic orders. A method with structure_from starts from that ground state, whose runs its time leaves out, and so does one with relaxed_again_from, which then relaxes the crystal by its own method. Runs on elements and free atoms, which many crystals share, are mostly left out too. Machines differ, so like runs' times can differ severalfold. K-points are counted before symmetry."], "caution": "Some of these results are doubtful; see the notes after them.", "calculated": {"the local density approximation": [{"method": "LDA", "program": "our DFT code", "values": {"volume": 13.11, "a": 9.674, "b": 3.586, "c": 7.036, "β": 104.79}, "vCPU_hours": 0.086, "longest_run": "Our DFT code, LDA single point with band energies (9 atoms, 100 k-points, bands at 154 k-points): 18 s on 4 vCPUs (Intel Xeon)"}], "GGAs": [{"method": "AM05", "program": "VASP 6.6.1", "caution": "Some of these results are doubtful; see the notes after them.", "values": {"volume": 15.28, "a": 10.774, "b": 3.619, "c": 7.171, "β": 100.4}}, {"method": "BLYP", "program": "our DFT code", "caution": "Some of these results are doubtful; see the notes after them.", "values": {"volume": 16.14, "a": 11.006, "b": 3.676, "c": 7.286, "β": 99.8}, "vCPU_hours": 0.11, "longest_run": "Our DFT code, BLYP single point with band energies (9 atoms, 72 k-points, bands at 113 k-points): 20 s on 4 vCPUs (Intel Xeon)"}, {"method": "PBE", "program": "VASP 6.6.1", "caution": "Some of these results are doubtful; see the notes after them.", "values": {"volume": 15.61, "a": 10.805, "b": 3.652, "c": 7.245, "β": 100.62}}, {"method": "PBE", "program": "our DFT code", "caution": "Some of these results are doubtful; see the notes after them.", "values": {"volume": 15.68, "a": 10.854, "b": 3.652, "c": 7.238, "β": 100.4}, "vCPU_hours": 0.11, "longest_run": "Our DFT code, PBE relaxation (9 atoms, 80 k-points, 8 steps): 23 s on 4 vCPUs (Intel Xeon)"}, {"method": "PBEsol", "program": "our DFT code", "values": {"volume": 14.74, "a": 10.46, "b": 3.616, "c": 7.165, "β": 101.85}, "vCPU_hours": 0.097, "longest_run": "Our DFT code, PBEsol single point (9 atoms, 300 k-points): 21 s on 4 vCPUs (Intel Xeon)"}, {"method": "PBEsol", "program": "VASP 6.6.1", "values": {"volume": 14.77, "a": 10.474, "b": 3.618, "c": 7.167, "β": 101.81}}, {"method": "revPBE", "program": "our DFT code", "caution": "Some of these results are doubtful; see the notes after them.", "values": {"volume": 16.16, "a": 11.018, "b": 3.678, "c": 7.29, "β": 99.98}, "vCPU_hours": 0.11, "longest_run": "Our DFT code, revPBE single point with band energies (9 atoms, 72 k-points, bands at 114 k-points): 20 s on 4 vCPUs (Intel Xeon)"}, {"method": "RPBE", "program": "our DFT code", "caution": "Some of these results are doubtful; see the notes after them.", "values": {"volume": 16.28, "a": 11.043, "b": 3.687, "c": 7.31, "β": 100.03}, "vCPU_hours": 0.098, "longest_run": "Our DFT code, RPBE single point with band energies (9 atoms, 72 k-points, bands at 114 k-points): 20 s on 4 vCPUs (Intel Xeon)"}], "GGAs with dispersion forces": [{"method": "BEEF-vdW", "program": "VASP 6.6.1", "values": {"volume": 15.2, "a": 10.496, "b": 3.675, "c": 7.266, "β": 102.53}}, {"method": "optB86b-vdW", "program": "VASP 6.6.1", "values": {"volume": 13.81, "a": 9.886, "b": 3.642, "c": 7.139, "β": 104.67}}, {"method": "optB88-vdW", "program": "VASP 6.6.1", "values": {"volume": 13.88, "a": 9.898, "b": 3.648, "c": 7.155, "β": 104.82}}, {"method": "PBE+D3", "program": "our DFT code", "values": {"volume": 13.95, "a": 9.937, "b": 3.645, "c": 7.154, "β": 104.37}, "vCPU_hours": 0.094, "longest_run": "Our DFT code, PBE+D3 single point (9 atoms, 300 k-points): 18 s on 4 vCPUs (Intel Xeon)"}, {"method": "rev-vdW-DF2", "program": "VASP 6.6.1", "values": {"volume": 14.0, "a": 9.984, "b": 3.643, "c": 7.149, "β": 104.26}}, {"method": "revPBE+D3", "program": "our DFT code", "caution": "Some of these results are doubtful; see the notes after them.", "values": {"volume": 12.44, "a": 9.402, "b": 3.58, "c": 7.148, "β": 111.48}, "vCPU_hours": 0.12, "longest_run": "Our DFT code, revPBE+D3 relaxation (9 atoms, 100 k-points, 12 steps): 29 s on 4 vCPUs (Intel Xeon)"}, {"method": "rVV10", "program": "VASP 6.6.1", "values": {"volume": 13.88, "a": 9.828, "b": 3.663, "c": 7.2, "β": 105.4}}, {"method": "vdW-DF-cx", "program": "VASP 6.6.1", "values": {"volume": 13.91, "a": 9.968, "b": 3.637, "c": 7.126, "β": 104.28}}, {"method": "vdW-DF2", "program": "VASP 6.6.1", "values": {"volume": 14.99, "a": 10.284, "b": 3.701, "c": 7.294, "β": 103.56}}, {"method": "vdW-DF3-opt2", "program": "VASP 6.6.1", "values": {"volume": 13.83, "a": 9.911, "b": 3.637, "c": 7.132, "β": 104.56}}], "meta-GGAs": [{"method": "LAK", "program": "VASP 6.6.1", "values": {"volume": 14.08, "a": 9.996, "b": 3.657, "c": 7.148, "β": 104.11}}, {"method": "MS2", "program": "VASP 6.6.1", "values": {"volume": 14.59, "a": 10.333, "b": 3.636, "c": 7.165, "β": 102.6}}, {"method": "revTPSS", "program": "VASP 6.6.1", "caution": "Some of these results are doubtful; see the notes after them.", "values": {"volume": 15.5, "a": 10.789, "b": 3.648, "c": 7.212, "β": 100.69}}, {"method": "r²SCAN", "program": "our DFT code", "values": {"volume": 14.17, "a": 10.114, "b": 3.636, "c": 7.131, "β": 103.5}, "vCPU_hours": 0.086, "longest_run": "Our DFT code, r²SCAN relaxation (9 atoms, 80 k-points, 9 steps): 15 s on 4 vCPUs (Intel Xeon 6975P-C)"}, {"method": "r²SCAN", "program": "VASP 6.6.1", "values": {"volume": 14.17, "a": 10.12, "b": 3.636, "c": 7.128, "β": 103.48}}, {"method": "r²SCAN", "program": "ABINIT 10.8.3", "values": {"volume": 14.22, "a": 10.126, "b": 3.641, "c": 7.143, "β": 103.56}}, {"method": "r²SCAN+D3", "program": "our DFT code", "values": {"volume": 13.59, "a": 9.812, "b": 3.63, "c": 7.099, "β": 104.69}, "vCPU_hours": 0.1, "longest_run": "Our DFT code, r²SCAN+D3 relaxation (9 atoms, 80 k-points, 10 steps): 16 s on 4 vCPUs (AMD EPYC)"}, {"method": "r²SCAN+D4", "program": "our DFT code", "values": {"volume": 14.37, "a": 10.168, "b": 3.638, "c": 7.181, "β": 103.11}, "vCPU_hours": 0.14, "longest_run": "Our DFT code, r²SCAN+D4 single point with band energies (9 atoms, 80 k-points, bands at 157 k-points): 24 s on 4 vCPUs (Intel Xeon)"}, {"method": "r²SCAN+rVV10", "program": "our DFT code", "values": {"volume": 13.44, "a": 9.726, "b": 3.629, "c": 7.103, "β": 105.16}, "vCPU_hours": 0.29, "longest_run": "Our DFT code, r²SCAN+rVV10 relaxation (9 atoms, 80 k-points, 11 steps): 26 s on 16 vCPUs (Intel Xeon)"}, {"method": "SCAN", "program": "VASP 6.6.1", "values": {"volume": 13.91, "a": 9.993, "b": 3.631, "c": 7.11, "β": 103.84}}], "functionals with a Hubbard U": [{"method": "PBE+U", "program": "our DFT code", "caution": "Some of these results are doubtful; see the notes after them.", "values": {"volume": 15.68, "a": 10.852, "b": 3.666, "c": 7.217, "β": 100.64}, "vCPU_hours": 0.12, "longest_run": "Our DFT code, PBE+U single point (9 atoms, 300 k-points): 16 s on 4 vCPUs (Intel Xeon)"}], "hybrid functionals": [{"method": "B3LYP", "program": "our DFT code", "caution": "Some of these results are doubtful; see the notes after them.", "values": {"volume": 15.57, "a": 10.857, "b": 3.652, "c": 7.185, "β": 100.27}, "vCPU_hours": 0.59, "longest_run": "Our DFT code, B3LYP relaxation (9 atoms, 30 k-points, 9 steps): 77 s on 16 vCPUs (Intel Xeon)"}, {"method": "HSE06", "program": "our DFT code", "caution": "Some of these results are doubtful; see the notes after them.", "values": {"volume": 15.13, "a": 10.697, "b": 3.632, "c": 7.14, "β": 100.89}, "vCPU_hours": 0.33, "longest_run": "Our DFT code, HSE06 relaxation (9 atoms, 30 k-points, 8 steps): 28 s on 16 vCPUs (AMD EPYC)"}, {"method": "HSE06+D3", "program": "our DFT code", "values": {"volume": 13.4, "a": 9.765, "b": 3.619, "c": 7.055, "β": 104.59}, "vCPU_hours": 0.45, "longest_run": "Our DFT code, r²SCAN+rVV10 relaxation (9 atoms, 80 k-points, 11 steps): 26 s on 16 vCPUs (Intel Xeon)"}, {"method": "HSEsol", "program": "our DFT code", "values": {"volume": 14.44, "a": 10.399, "b": 3.606, "c": 7.086, "β": 102.05}, "vCPU_hours": 1.2, "longest_run": "Our DFT code, HSEsol relaxation (9 atoms, 30 k-points, 9 steps): 3.0 min on 16 vCPUs (Intel Xeon)"}, {"method": "PBE0", "program": "our DFT code", "caution": "Some of these results are doubtful; see the notes after them.", "values": {"volume": 15.13, "a": 10.699, "b": 3.632, "c": 7.137, "β": 100.93}, "vCPU_hours": 0.51, "longest_run": "Our DFT code, PBE0 relaxation (9 atoms, 30 k-points, 9 steps): 56 s on 16 vCPUs (Intel Xeon)"}, {"method": "r²SCAN0", "program": "our DFT code", "values": {"volume": 14.04, "a": 10.123, "b": 3.624, "c": 7.079, "β": 103.28}, "vCPU_hours": 0.36, "longest_run": "Our DFT code, r²SCAN0 relaxation (9 atoms, 30 k-points, 6 steps): 44 s on 16 vCPUs (Intel Xeon)"}, {"method": "r²SCANh", "program": "our DFT code", "values": {"volume": 14.12, "a": 10.121, "b": 3.631, "c": 7.109, "β": 103.41}, "vCPU_hours": 0.3, "longest_run": "Our DFT code, r²SCANh relaxation (9 atoms, 30 k-points, 6 steps): 28 s on 16 vCPUs (Intel Xeon)"}]}, "without_a_value": [{"methods": ["r²SCAN-L in VASP"], "why": "Our set-up doesn't run it."}, {"methods": ["OFR2 in VASP"], "why": "Our set-up doesn't run it."}], "notes_on_the_results": {"notes_on_several_methods": [{"methods": ["AM05", "BLYP", "PBE", "revPBE", "RPBE", "revPBE+D3", "revTPSS", "PBE+U", "B3LYP", "HSE06", "PBE0"], "note": "Its relaxation moved far from the starting structure, so its bonding may differ from the real crystal's."}]}}